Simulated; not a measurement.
{"formula": "CuSn2TeS3", "space_group": "R-3m", "property": "effective masses", "method": {"name": "r²SCAN+rVV10 without spin–orbit coupling or phonons, as the bare bands' conductivity masses, averaged over each edge's carriers at 300 K", "program": "The DFT code and BoltzTraP2 26.3.1", "known_error": "These bands' gap is far from HSE06's, which our tests don't cover, and a light band's mass can then be off by a factor of two or more."}, "notes": ["A carrier's mass is the harmonic mean over directions.", "The distance to the next band is the least at one k-point, among the states within 0.1 eV of the edge.", "Coordinates of k are in the reciprocal axes of the conventional cell.", "The remaining notes are on the crystal's structure and ground state.", "r²SCAN+rVV10 puts Cu's and Ag's filled d levels too high, so such a compound's gap is typically 0.6 to 1.1 eV too narrow, and can close."], "caution": "Some of these results are doubtful; see the notes after them.", "values": {"electron_mass_mₑ": 0.97, "electron_masses_by_direction_mₑ": {"in the ab plane": 0.96, "along c": 0.97}, "electron_density_of_states_mass_mₑ": 2.2, "effective_density_of_conduction_states_at_300_K_per_cm3": 8.3e+19, "conduction_bottom_at": "near k = (0.01, 0.1, 0.05)", "distance_to_the_next_conduction_band_eV": 0.0, "hole_mass_mₑ": 1.0, "hole_masses_by_direction_mₑ": {"in the ab plane": 3.0, "along c": 0.42}, "hole_density_of_states_mass_mₑ": 5.1, "effective_density_of_valence_states_at_300_K_per_cm3": 2.9e+20, "valence_top_at": "near k = (0.19, 0.14, 1.45)", "distance_to_the_next_valence_band_eV": 0.38}, "structure": {"cell": {"a": 7.6, "c": 20.233}, "sites": [["Cu", "6c", 0, 0, 0.4336], ["Sn", "3a", 0, 0, 0], ["Sn", "9d", 0.5, 0, 0.5], ["Te", "6c", 0, 0, 0.2602], ["S", "18h", 0.1628, 0.8372, 0.0962]], "relaxed_in": "r²SCAN+rVV10", "starting_structure": "a calculated one from the Alexandria database"}, "ground_state": {"method": "r²SCAN+rVV10", "program": "dft", "energy_above_hull_meV_per_atom": 51, "magnetic_order": "none"}, "notes_on_the_results": {"notes": ["HSE06 puts the conduction bottom at Γ, so the electrons' masses may differ from these.", "The gap of these bands, 0.17 eV, is well under HSE06's with spin–orbit coupling, 0.46, so their edges may be other states than the real ones, or have other shapes."]}, "run_times": {"this_property": ["r²SCAN+rVV10 single point with band energies, 6 runs (14 atoms, 4×4×4 k-mesh): from 8 s (bands at 28 k-points) to 59 s (bands at 254 k-points) on 16 vCPUs, summing to 2.5 min.", "r²SCAN+rVV10 single point with band energies (14 atoms, 4×4×4 k-mesh, bands at 2 k-points): 14 s on 4 vCPUs (AMD EPYC).", "BoltzTraP2, band interpolation and Boltzmann transport (14 atoms, 5 bands, 675 irreducible k-points): 17 s on 4 vCPUs (AMD EPYC).", "Together these used 42 vCPU-minutes."]}}